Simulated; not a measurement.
{"material": "amorphous SiO₂/largely crystalline HfO₂ with an oxide layer of 75% Sr and 25% La", "family": "dipole layers between amorphous silica and largely crystalline hafnia", "design": {"dopant": "La", "codopant": "Sr", "share": 75}, "added_cations_1e14_per_cm2": {"La": 1.81, "Sr": 5.44}, "method": "Learned potentials made this structure. NEP89 quenched the two films, and PET-MAD relaxed them, and then, with every mass set to 25 u, melted the middle of the stack at 5000 K, held it at 3200 K for 4.5 ps, cooled it to 1400 K in 9 ps and then to 100 K, and relaxed it. r²SCAN at 500 eV (PAW, Γ point, dipole correction) then relaxed it for up to 12 steps, towards 0.12 eV/Å. Atoms tagged 0 stayed where the potentials put them, and those tagged 2 moved as one body. The undoped stacks' and crystalline oxides' values were calculated beforehand in the DFT code, with the same PAW files. A threshold shift is the vacuum step of a blank, which is the same stack with a layer of HfO₂, less this stack's.", "check_against_measurements": "This method missed its check: for six elements, differences between mean shifts were 0.32 V off, where 0.25 was allowed and predicting no change gives 0.44. That supports a large change's direction, and not its size. The other quantities are unchecked. Measured with Sr alone, in other stacks: the most negative of five caps of unknown dose (Kirsch et al., Applied Physics Letters, 2008), whose shifts were 0.25 to 0.6 V in size (Sivasubramani et al., VLSI Symposium 2007).", "limits": "There is no silicon channel, gate metal or fixed charge, and the layer was put at the interface by hand. The potentials have no explicit long-range electrostatics. PET-MAD's energies favour large dipoles more than r²SCAN's do, so it probably exaggerates differences between layers. The slab's free faces can set its gap. The melt's height is fixed by an assumed volume for each oxide, which the added thickness mostly repeats.", "note": "This is one small glass. Its step scatters from glass to glass by 0.6 to 1.2 V, depending on the layer, so only the mean of many is a prediction. A state's shares are as the DFT code divides it among the atoms, and another division would give other shares.", "zero_of_the_shifts": "The blank only adds HfO₂ to HfO₂, which should shift nothing, yet its vacuum step lies 0.26 ± 0.05 V from that of the stack with no layer, for an unknown cause. So the zero of these shifts is unsure by about that much, and those from the blank were mostly more negative than the measured ones.", "threshold_shift_of_all_cells_V": {"mean": -1.017, "standard_error": 0.077, "cells": 128, "mean_from_the_stack_with_no_layer": -0.752}, "r2SCAN": {"vacuum_step_hafnia_less_silica_eV": 0.391, "slab_gap_eV": 1.7, "highest_filled_state_shares": {"O": 0.96, "Si": 0.03, "Hf": 0.0, "Sr": 0.01, "La": 0.0}, "lowest_empty_state_shares": {"O": 0.47, "Si": 0.52, "Hf": 0.0, "Sr": 0.01, "La": 0.0}, "threshold_shift_V": -2.246, "largest_force_left_eV_per_angstrom": 0.119, "dopants": {"La": {"effective_coordination_number": 5.58, "oxygen_bond_angstrom": 2.425, "share_of_its_oxygens_on_Si": 0.25, "share_of_its_oxygens_on_Hf": 0.75}, "Sr": {"effective_coordination_number": 5.01, "oxygen_bond_angstrom": 2.489, "share_of_its_oxygens_on_Si": 0.64, "share_of_its_oxygens_on_Hf": 0.46}}, "Si_O_Si_bridges": 41, "oxygens_on_one_Si": 13, "O_O_bonds": 0}, "structure_from_the_learned_potentials": {"cell_angstrom": [10.5, 10.5, 29.0], "elements": "O O O O O O O O O O Si O O Si O Si O Si Si Si O O Si O Si Si O O O O O O O O O Si Si Si Si O O O O Si Si Si Si O O O O O O Si O Si Si Si O Si Si O O O Si O O O O O O O Hf O O Hf O O O Hf Hf O Hf O Hf Hf Hf Hf O Hf O O Hf O O O Hf Hf Hf O O O O O O O O O O O O Hf Hf O Hf Hf O O O Hf O O Hf O O O O O Hf O O O O O O Hf O O Hf O O O O Hf O O O Sr Sr Sr O O Sr La La O Sr O O O Sr", "tags": "00000010100110011001011100111000000101111111001101010010101110101011111111121122221111221121212211222221111222121122121111112121212212212211222211111111111111111", "positions_angstrom": [[5.554, 1.892, 6.129], [6.562, 4.452, 5.621], [10.26, 9.547, 7.566], [0.335, 1.472, 8.685], [4.855, 10.169, 7.493], [3.696, 0.195, 5.153], [5.899, 7.59, 11.819], [0.95, 10.071, 5.239], [1.966, 8.138, 13.374], [6.982, 8.707, 7.594], [5.445, 3.518, 6.423], [2.73, 6.032, 14.632], [4.369, 0.592, 11.386], [2.313, 3.588, 6.057], [0.058, 5.784, 7.832], [3.345, 7.636, 9.443], [8.027, 7.23, 15.365], [0.138, 5.9, 6.217], [1.889, 1.726, 8.289], [1.496, 6.584, 13.803], [4.656, 7.613, 8.398], [3.799, 6.753, 10.7], [8.972, 6.471, 14.293], [7.737, 3.679, 9.682], [2.177, 0.62, 5.613], [10.296, 10.442, 8.895], [5.601, 5.611, 14.865], [1.878, 10.387, 11.788], [10.499, 3.394, 12.208], [8.821, 9.131, 5.536], [3.919, 3.954, 5.965], [5.776, 3.847, 8.013], [0.394, 7.495, 5.868], [2.238, 0.575, 7.221], [6.264, 9.827, 5.353], [5.311, 0.513, 12.78], [7.304, 8.705, 5.981], [3.017, 0.099, 10.672], [0.681, 5.971, 9.319], [0.163, 8.509, 11.537], [9.405, 10.458, 10.13], [8.887, 6.922, 12.728], [1.172, 5.762, 12.453], [1.29, 4.256, 11.768], [7.601, 5.665, 6.063], [6.919, 4.729, 8.817], [6.687, 8.868, 11.185], [5.86, 1.997, 12.985], [7.612, 5.646, 7.685], [5.083, 5.086, 12.254], [9.173, 5.46, 5.616], [8.435, 4.969, 14.495], [2.057, 3.175, 7.604], [10.387, 9.056, 6.024], [1.902, 7.053, 9.003], [5.102, 0.3, 6.009], [5.28, 6.197, 11.174], [5.566, 8.991, 8.359], [1.235, 4.658, 10.113], [1.033, 9.278, 12.645], [0.156, 0.054, 15.278], [7.103, 7.134, 5.526], [3.096, 9.235, 9.793], [1.957, 2.213, 5.19], [9.402, 7.528, 11.332], [1.336, 4.87, 5.707], [5.941, 9.434, 9.857], [8.125, 8.328, 10.755], [2.661, 3.559, 12.22], [9.916, 6.534, 10.171], [2.735, 1.391, 9.648], [6.593, 10.04, 12.301], [4.926, 8.522, 18.089], [3.432, 7.024, 18.079], [8.153, 4.708, 19.478], [1.407, 7.295, 22.315], [1.764, 3.42, 16.2], [10.374, 9.408, 16.377], [8.407, 5.93, 23.791], [10.157, 4.63, 23.42], [4.909, 2.046, 22.318], [4.909, 5.927, 23.787], [8.682, 3.061, 18.519], [8.484, 1.876, 20.226], [1.486, 2.906, 18.046], [9.995, 5.908, 19.659], [6.655, 9.879, 23.417], [6.66, 4.634, 23.418], [9.537, 1.215, 15.254], [6.68, 0.436, 19.582], [6.656, 8.407, 22.025], [3.206, 1.717, 18.086], [1.406, 2.045, 22.319], [1.432, 6.685, 20.069], [1.406, 8.735, 23.84], [8.405, 0.677, 23.794], [6.66, 6.035, 19.715], [10.193, 0.463, 19.764], [10.155, 9.881, 23.418], [3.158, 3.156, 22.034], [10.157, 3.157, 22.032], [8.404, 8.736, 23.837], [4.91, 3.487, 23.844], [1.279, 9.744, 19.541], [2.906, 4.174, 18.757], [8.197, 3.698, 16.687], [4.849, 1.804, 20.154], [4.904, 0.677, 23.79], [10.157, 8.406, 22.028], [3.157, 8.408, 22.028], [10.207, 1.673, 18.106], [8.406, 7.295, 22.313], [7.003, 5.391, 16.143], [4.961, 7.169, 20.167], [4.906, 7.295, 22.313], [3.158, 4.63, 23.42], [0.02, 4.154, 18.788], [1.408, 5.926, 23.788], [8.365, 7.116, 20.225], [4.804, 3.084, 18.446], [10.04, 6.929, 18.026], [5.492, 4.144, 16.91], [3.345, 5.868, 19.687], [6.427, 9.944, 17.772], [8.408, 3.488, 23.844], [4.451, 10.295, 13.928], [10.154, 5.878, 21.832], [3.256, 9.772, 17.863], [8.407, 2.044, 22.32], [4.904, 9.782, 19.786], [1.406, 3.484, 23.847], [3.149, 0.629, 21.833], [6.088, 5.709, 9.854], [3.157, 5.88, 21.834], [10.153, 0.628, 21.834], [3.12, 0.397, 19.664], [4.906, 8.735, 23.841], [6.654, 0.629, 21.834], [3.675, 0.164, 15.937], [5.175, 4.632, 19.696], [1.404, 0.676, 23.792], [6.659, 5.879, 21.83], [6.66, 3.157, 22.03], [3.155, 9.882, 23.418], [4.687, 1.809, 15.851], [1.464, 1.792, 20.162], [0.083, 9.964, 13.717], [8.363, 8.529, 17.407], [4.656, 3.131, 11.011], [7.082, 1.572, 15.87], [8.506, 9.946, 19.461], [1.757, 0.439, 15.465], [4.619, 7.632, 14.084], [3.983, 3.987, 14.806], [1.408, 8.161, 17.716], [6.732, 2.081, 18.324], [10.289, 3.456, 14.821], [4.624, 8.831, 16.096], [6.511, 6.805, 17.801], [0.097, 6.592, 14.668], [8.778, 2.233, 11.155]]}, "structure_after_r2SCAN": {"cell_angstrom": [10.5, 10.5, 29.0], "elements": "O O O O O O O O O O Si O O Si O Si O Si Si Si O O Si O Si Si O O O O O O O O O Si Si Si Si O O O O Si Si Si Si O O O O O O Si O Si Si Si O Si Si O O O Si O O O O O O O Hf O O Hf O O O Hf Hf O Hf O Hf Hf Hf Hf O Hf O O Hf O O O Hf Hf Hf O O O O O O O O O O O O Hf Hf O Hf Hf O O O Hf O O Hf O O O O O Hf O O O O O O Hf O O Hf O O O O Hf O O O Sr Sr Sr O O Sr La La O Sr O O O Sr", "tags": "00000010100110011001011100111000000101111111001101010010101110101011111111121122221111221121212211222221111222121122121111112121212212212211222211111111111111111", "positions_angstrom": [[5.554, 1.892, 6.129], [6.562, 4.452, 5.621], [10.26, 9.547, 7.566], [0.335, 1.472, 8.685], [4.855, 10.169, 7.493], [3.696, 0.195, 5.153], [6.144, 7.517, 11.755], [0.95, 10.071, 5.239], [2.255, 8.227, 12.977], [6.982, 8.707, 7.594], [5.445, 3.518, 6.423], [3.23, 6.348, 14.428], [4.654, 0.648, 11.148], [2.313, 3.588, 6.057], [0.058, 5.784, 7.832], [3.406, 7.666, 9.485], [8.642, 7.523, 15.342], [0.138, 5.9, 6.217], [1.889, 1.726, 8.289], [1.941, 6.71, 13.58], [4.656, 7.613, 8.398], [3.893, 6.84, 10.773], [9.475, 6.756, 14.204], [7.739, 3.7, 9.683], [2.177, 0.62, 5.613], [10.296, 10.442, 8.895], [6.123, 6.032, 14.773], [2.129, 10.618, 11.763], [10.689, 3.46, 12.136], [8.821, 9.131, 5.536], [3.919, 3.954, 5.965], [5.776, 3.847, 8.013], [0.394, 7.495, 5.868], [2.238, 0.575, 7.221], [6.264, 9.827, 5.353], [5.685, 0.599, 12.483], [7.304, 8.705, 5.981], [3.214, 0.198, 10.594], [0.811, 5.966, 9.268], [0.353, 8.854, 11.264], [9.218, 10.579, 9.98], [9.295, 7.349, 12.707], [1.563, 5.698, 12.383], [1.514, 4.211, 11.626], [7.601, 5.665, 6.063], [6.919, 4.729, 8.817], [6.892, 8.789, 11.066], [6.427, 2.01, 12.44], [7.612, 5.646, 7.685], [5.206, 5.063, 12.271], [9.173, 5.46, 5.616], [8.867, 5.274, 14.308], [2.057, 3.175, 7.604], [10.387, 9.056, 6.024], [2.021, 7.042, 8.948], [5.102, 0.3, 6.009], [5.35, 6.195, 11.2], [5.566, 8.991, 8.359], [1.37, 4.638, 9.987], [1.281, 9.437, 12.484], [0.698, 0.326, 15.142], [7.103, 7.134, 5.526], [3.177, 9.273, 9.794], [1.957, 2.213, 5.19], [9.665, 7.737, 11.211], [1.336, 4.87, 5.707], [6.013, 9.367, 9.838], [8.296, 8.257, 10.538], [2.875, 3.438, 11.893], [10.18, 6.588, 10.227], [2.85, 1.431, 9.554], [6.853, 9.946, 12.185], [5.644, 9.004, 17.913], [4.181, 7.486, 17.897], [8.893, 5.171, 19.312], [2.187, 7.786, 22.153], [2.423, 3.789, 16.027], [10.997, 9.799, 16.364], [9.187, 6.42, 23.629], [10.937, 5.121, 23.258], [5.69, 2.537, 22.156], [5.69, 6.418, 23.625], [9.426, 3.518, 18.364], [9.268, 2.347, 20.068], [2.226, 3.358, 17.911], [10.753, 6.334, 19.517], [7.435, 10.37, 23.255], [7.44, 5.124, 23.256], [10.1, 1.506, 15.092], [7.435, 0.876, 19.459], [7.436, 8.897, 21.863], [3.982, 2.201, 17.922], [2.186, 2.535, 22.157], [2.197, 7.167, 19.894], [2.186, 9.226, 23.678], [9.185, 1.168, 23.632], [7.423, 6.515, 19.577], [10.934, 0.942, 19.607], [10.935, 10.372, 23.256], [3.938, 3.647, 21.872], [10.937, 3.647, 21.87], [9.184, 9.227, 23.675], [5.691, 3.977, 23.682], [2.041, 10.233, 19.424], [3.641, 4.658, 18.61], [8.87, 4.081, 16.548], [5.598, 2.262, 20.032], [5.684, 1.168, 23.628], [10.937, 8.897, 21.866], [3.937, 8.898, 21.866], [10.956, 2.128, 17.93], [9.187, 7.785, 22.151], [7.557, 5.735, 16.008], [5.723, 7.666, 19.997], [5.686, 7.786, 22.151], [3.938, 5.121, 23.258], [0.761, 4.585, 18.651], [2.188, 6.416, 23.626], [9.132, 7.594, 20.035], [5.521, 3.557, 18.412], [10.819, 7.289, 17.86], [6.128, 4.378, 16.706], [4.105, 6.359, 19.529], [7.201, 10.37, 17.632], [9.188, 3.978, 23.682], [4.767, 10.544, 13.667], [10.934, 6.368, 21.67], [3.975, 10.244, 17.678], [9.187, 2.535, 22.158], [5.635, 10.26, 19.611], [2.186, 3.975, 23.686], [3.93, 1.119, 21.671], [6.024, 5.662, 9.82], [3.937, 6.37, 21.672], [10.933, 1.119, 21.673], [3.86, 0.867, 19.506], [5.687, 9.226, 23.679], [7.434, 1.12, 21.672], [4.259, 0.53, 15.667], [5.919, 5.129, 19.568], [2.184, 1.167, 23.63], [7.439, 6.369, 21.668], [7.44, 3.648, 21.869], [3.936, 10.373, 23.256], [5.329, 2.092, 15.415], [2.233, 2.28, 19.982], [0.438, 10.016, 13.695], [9.072, 8.837, 17.362], [4.906, 3.171, 10.784], [7.7, 1.83, 15.886], [9.262, 10.407, 19.338], [2.308, 0.7, 15.197], [5.06, 7.971, 14.022], [4.529, 4.332, 14.718], [2.123, 8.622, 17.644], [7.458, 2.517, 18.236], [10.803, 3.77, 14.72], [5.364, 9.313, 15.908], [7.163, 7.172, 17.644], [0.596, 6.755, 14.518], [8.783, 2.311, 11.275]]}, "run_times": ["melt and quench of 2 cells with the learned potential PET-MAD, 64 runs (161 atoms): 2,054 to 5,359 s each on 4 vCPUs (AMD EPYC, Intel Xeon).", "r²SCAN relaxation, 128 runs (161 atoms): 134 to 1,491 s each on 16 vCPUs (AMD EPYC, Intel Xeon).", "HSE06 single point, 4 runs (161 atoms): 350 to 534 s each on 16 vCPUs (AMD EPYC)."]}